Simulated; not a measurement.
{"formula": "LaPu2F11", "space_group": "Ibam", "property": "electric field gradients and quadrupole couplings", "method": {"name": "r²SCAN+U (U = 1 eV on Pu)", "program": "dft", "known_error": "In our tests on 74 crystals, none a known magnet or with a U, 83 quadrupole couplings lay typically 10% from the measured ones, but small ones can be far off, and in four salts with nearly degenerate d orbitals Fe's Mössbauer splittings were mostly 1.6 to 3 times too large."}, "notes": ["The gradients are for atoms at rest. Vzz is the tensor's principal value of largest size. A coupling is the size of eQVzz/h, for the isotope's tabulated quadrupole moment Q (Stone, IAEA, INDC(NDS)-0833, 2021). A site's number counts its element's sites in the structure's order.", "Spin–orbit coupling is left out, which can move the gradients at and beside Pu. In our tests it moved some heavy elements' by next to nothing, and Bi's in Bi₂Se₃ by over half.", "The gradients are those of the magnetic state, whose order, uneven filling of the orbitals or slight distortion can give a site a gradient or an asymmetry that the structure's symmetry forbids. Where it makes a site's atoms differ, the largest is given. An NQR line leaves out the hyperfine field of that order, which would split it.", "The remaining notes are on the crystal's structure and ground state.", "With spin–orbit coupling a gap in r²SCAN+U is usually too narrow, so it needn't be nearer the real one than the gap without.", "r²SCAN+U can choose the wrong magnetic order, or give one to a crystal that really has none."], "caution": "The crystal's structure or ground state is in some doubt; see the notes after the results.", "structure": {"cell": {"a": 8.332, "b": 10.65, "c": 11.297}, "sites": [["La", "4a", 0, 0, 0.25], ["Pu", "8j", 0.1422, 0.3193, 0], ["F", "4d", 0.5, 0, 0], ["F", "8j", 0.1313, 0.7149, 0], ["F", "16k", 0.0902, 0.1796, 0.1367], ["F", "16k", 0.2286, 0.0701, 0.3675]], "relaxed_in": "r²SCAN+U (U = 1 eV on Pu)", "starting_structure": "a calculated one from the Alexandria database"}, "values": {"sites": {"La": {"Vzz_1e21_V_per_m2": 9.42, "asymmetry": 0.33, "Vzz_axis": "along c", "isotope": "139La", "quadrupole_coupling_size_MHz": 46.9, "highest_NQR_line_MHz": 9.94}, "Pu": {"Vzz_1e21_V_per_m2": null}, "F1": {"Vzz_1e21_V_per_m2": 9.16, "asymmetry": 0.47}, "F2": {"Vzz_1e21_V_per_m2": 7.5, "asymmetry": 0.0}, "F3": {"Vzz_1e21_V_per_m2": 6.05, "asymmetry": 0.4}, "F4": {"Vzz_1e21_V_per_m2": 5.69, "asymmetry": 0.23}}}, "ground_state": {"method": "r²SCAN+U", "program": "dft", "energy_above_hull_meV_per_atom": 49, "magnetic_order": "antiferromagnetic"}, "notes_on_the_results": {"notes": ["In 10²¹ V/m², Vzz comes out as −41.3 (asymmetry 0.74) at Pu. That isn't given as a value, since the f shell may be partly filled, and this calculation can't be relied on for which of its orbitals are filled.", "The remaining notes are on the crystal's structure and ground state.", "The ground state's moments on plutonium are the spins alone, without the orbital moments that spin–orbit coupling brings. The real moments on plutonium, and their order, may be quite different, or they may vanish.", "The electrons with a U may settle in several states, and this is the lowest that a search found in this cell."]}, "run_times": {"this_property": ["r²SCAN+U single point with electric field gradients (28 atoms, 96 k-points, spin-polarised): 2.6 min on 16 vCPUs (Intel Xeon)."]}}